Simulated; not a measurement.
{"formula": "RuIn3", "space_group": "P4_2/mnm", "property": "the paramagnet's gap, local moments and mass enhancement, from its d electrons' repulsion", "method": {"name": "DFT+DMFT, starting from the crystal as relaxed in r²SCAN", "program": "w2dynamics 1.1.5; Quantum ESPRESSO 7.5; TRIQS 4.0.2", "settings": {"double_counting": "fixed", "bands": "pbesol", "kelvin": 600, "anion_u": true}, "run_in": "PBEsol+DMFT at 600 K with a fixed double counting", "by_quantity": ["band gap: PBEsol+DMFT at 600 K with a fixed double counting, paramagnetic"], "in_general": "Dynamical mean-field theory solves open d shells' density–density repulsion by quantum Monte Carlo, without magnetic order, spin–orbit coupling or correlations between atoms. It starts from DFT, with a fixed U lowering anions' p levels. U is from linear response (±0.5 eV), and J 70% of the atom's. Gaps are mostly within 1 eV of measurement (Fe₂O₃'s is nearly doubled), γ within about threefold. Some Mott insulators stay metallic. This calculation starts from PBEsol's bands. In our tests its gaps on r²SCAN's and PBEsol's bands differed by up to about 0.8 eV, either way. On r²SCAN's its γ was lower in 9 of 10 metals, typically by 15%, and so further below measurement in 8. On r²SCAN's bands over a third of the high-spin oxides of Mn, Fe and Co didn't settle, and so got no values. On PBEsol's, the fluoride MnF₂'s gap is 2 to 4 eV too narrow. Quantum ESPRESSO gives the bands and U. TRIQS gives the orbitals and lattice sums, and w2dynamics the Monte Carlo, which TRIQS repeats. Our own scripts run the loop, fit the self-energy, and derive gaps, masses and γ.", "caveats": ["A broad band may give none, though it holds many states. The gap is found from a self-energy that is continued from imaginary frequencies, so gaps that differ by under about 0.4 eV may differ only by noise.", "Hund's coupling, the double counting and the use of a U on anions were chosen here to suit measured gaps, masses and heat capacities, perhaps including this crystal's."]}, "values": {"paramagnet's_state_by_DMFT_(insulator_semimetal_bad_metal_damped_metal_or_Fermi_liquid)": "insulator", "paramagnet's_gap_by_DMFT_in_eV": 0.3, "magnetic_ions'_share_of_the_states_at_the_poorer_edge_of_the_gap_by_DMFT_taken_as_0_if_there_is_no_gap_or_a_wide_band_sets_it_in_%": 0, "mass_enhancement_by_DMFT": null, "electronic_heat_capacity_coefficient_γ_by_DMFT_per_formula_unit_in_mJ/(mol_K²)": null, "paramagnet's_largest_lasting_local_moment_along_one_axis_by_DMFT_in_μB": 0.0, "largest_instantaneous_local_moment_along_one_axis_by_DMFT_in_μB": 1.45}, "structure": {"cell": {"a": 7.023, "c": 7.298}, "sites": [["Ru", "4f", 0.1561, 0.1561, 0], ["In", "4c", 0, 0.5, 0], ["In", "8j", 0.3449, 0.3449, 0.2636]], "relaxed_in": "r²SCAN", "starting_structure": "a calculated one from the Materials Project"}, "notes_on_the_results": {"notes": ["DFT+DMFT of the paramagnet at 600 K, by w2dynamics and TRIQS on Quantum ESPRESSO's PBEsol bands without spin. The d shells have U from linear response and J at 70% of the free atom's: 4.7 and 0.62 eV for Ru. The double counting is fixed at the bands' own d counts, which holds the shells near those, in place of the density's feedback.", "The paramagnet is an insulator, with a gap of 0.3 eV, where the bands have a gap of 0.3 eV. In their nearest 0.5 eV, the main bodies of states are 48% Ru d on the filled side and 45% Ru d on the empty one.", "Ru's d shell holds 7.72 electrons with its share of the bonds (7.67 in the bands), and that number fluctuates by ±0.90. Electrons in each orbital, lowest level first (x lies along a, and z at right angles to a and b): mixed 1.44; mixed 1.55; mixed 1.60; dx²−y² 1.65; mixed 1.48.", "Ru's moment is 1.45 μB at any instant, as a root mean square along one axis, and 0.03 μB of that lasts rather than being screened. Its d states peak at about −1.5 eV from the middle of the gap. Peaks that lie over 1 eV away are rough, and may merge. A broad band may give none, though it holds many states. The gap is found from a self-energy that is continued from imaginary frequencies, so gaps that differ by under about 0.4 eV may differ only by noise."]}, "run_times": {"this_calculation": ["Quantum ESPRESSO, DFPT@PBEsol linear-response Hubbard U with its ground state (16 atoms, 1 perturbed atom, coarse k- and q-meshes): 3.2 min on 16 vCPUs (Intel Xeon)."]}}